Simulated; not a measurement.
{"formula": "MgPt5Ag2", "space_group": "I4/mmm", "property": "Bader charges", "method": {"name": "r²SCAN, with Bader's analysis of the density", "program": "our DFT code", "known_error": "In our tests on over 100 crystals, our DFT code's and VASP's mean charges of an element differed by 0.01 e in the median, and by about 0.3 e at most, in perchlorates, where our DFT code's match a calculation with all the electrons."}, "notes": ["A Bader charge is not an oxidation state: in a salt it's usually smaller, and in an alloy it also counts how the atoms share the space.", "Our own script averages the atoms' charges, and gives any maximum of the density on a bond between two like atoms of a non-metal or metalloid to those atoms.", "Electrons between the atoms, as in an electride, count as an atom's unless the density has a maximum there.", "The values leave out spin–orbit coupling."], "structure": {"cell": {"a": 3.961, "c": 15.988}, "sites": [["Mg", "2a", 0, 0, 0], ["Pt", "2b", 0, 0, 0.5], ["Pt", "8g", 0, 0.5, 0.1192], ["Ag", "4e", 0, 0, 0.2507]], "relaxed_in": "r²SCAN", "starting_structure": "a calculated one from the Alexandria database"}, "values": {"mean_charges_e": {"Mg": 1.66, "Pt": -0.42, "Ag": 0.23}, "mean_basin_volumes_Å3": {"Mg": 4.8, "Pt": 18.2, "Ag": 14.8}}, "ground_state": {"method": "r²SCAN", "program": "our DFT code", "energy_above_hull_meV_per_atom": 50, "magnetic_order": "none"}, "run_times": {"this_property": ["Our DFT code, r²SCAN single point with Bader charges (8 atoms, 800 k-points): 17 s on 4 vCPUs (AMD EPYC)."]}}